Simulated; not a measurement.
{"material": "Ta3Be2", "structure_type": "space group P4/mbm", "space_group": "P4/mbm (127)", "method": "Plane-wave PAW DFT, on a perfect, fully ordered crystal. r²SCAN, PBEsol and RPBE each relaxed it at 0 K within its space group, and searched its primitive cell for a lower electronic or magnetic state. Each keeps its own lattice. The main method is r²SCAN, whose lattice and moments any further method takes, with no such search. Spin–orbit coupling is left out unless it's named. The linearised Boltzmann equation was solved with harmonic phonons and their couplings from density-functional perturbation theory. It leaves out thermal expansion, anharmonicity, defects, and scattering by other electrons or by spins. A mean resistivity is that of the mean conductivity. A mean free path is the Fermi surface's ρλ over the resistivity, unless it's weighted by the current.", "lab_check": "This method missed its lab check. At room temperature the main method differed from the measured phonon-limited resistivities of 10 compounds by a factor of 1.6 on average (7 too low). Studies of one compound can differ by 70%. It differed from 16 less certain values, most of which include defects' resistance, by a factor of 1.9 on average (15 too low).", "conventional_cell_by_method": {"r²SCAN": {"a_A": 6.4956, "c_A": 3.3338}, "PBEsol": {"a_A": 6.446, "c_A": 3.3225}, "RPBE": {"a_A": 6.5515, "c_A": 3.3696}}, "primitive_cell_in_r²SCAN": {"vectors_A": [[6.4956, 0.0, 0.0], [0.0, 6.4956, 0.0], [0.0, 0.0, 3.3338]], "fractional_sites": [["Ta", 0.0, 0.0, 0.0], ["Ta", 0.5, 0.5, 0.0], ["Ta", 0.1788, 0.6788, 0.5], ["Ta", 0.8212, 0.3212, 0.5], ["Ta", 0.3212, 0.1788, 0.5], ["Ta", 0.6788, 0.8212, 0.5], ["Be", 0.3858, 0.8858, 0.0], ["Be", 0.6142, 0.1142, 0.0], ["Be", 0.1142, 0.3858, 0.0], ["Be", 0.8858, 0.6142, 0.0]]}, "doubts": ["Some of these results are doubtful; see the notes after them."], "by_method": {"r²SCAN": {"resistivity_uohm_cm": {"295 K": {"along a": 38.0, "along c": 21.6, "mean": 30.3}, "373 K": {"along a": 49.1, "along c": 27.8, "mean": 39.1}, "673 K": {"along a": 89.2, "along c": 49.9, "mean": 70.6}}, "at_295_K": {"mean_free_path_nm": {"along a": 3.07, "along c": 3.19}, "current_weighted_mean_free_path_nm": {"along a": 3.39, "along c": 3.6}}, "on_the_0_K_Fermi_surface": {"electron_phonon_coupling": 0.612, "transport_coupling": {"along a": 0.622, "along c": 0.685}, "log_mean_phonon_meV": 15.7, "squared_plasma_energy_eV2": {"along a": 17.5, "along c": 33.5}}}, "PBEsol": {"resistivity_uohm_cm": {"295 K": {"along a": 40.4, "along c": 23.0, "mean": 32.3}, "373 K": {"along a": 52.1, "along c": 29.6, "mean": 41.5}, "673 K": {"along a": 93.6, "along c": 52.6, "mean": 74.3}}, "at_295_K": {"mean_free_path_nm": {"along a": 2.73, "along c": 3.05}, "current_weighted_mean_free_path_nm": {"along a": 3.12, "along c": 3.44}}, "on_the_0_K_Fermi_surface": {"electron_phonon_coupling": 0.632, "transport_coupling": {"along a": 0.63, "along c": 0.672}, "log_mean_phonon_meV": 15.9, "squared_plasma_energy_eV2": {"along a": 16.5, "along c": 30.6}}}, "RPBE": {"resistivity_uohm_cm": {"295 K": {"along a": 39.8, "along c": 22.9, "mean": 31.9}, "373 K": {"along a": 51.4, "along c": 29.4, "mean": 41.1}, "673 K": {"along a": 93.5, "along c": 52.7, "mean": 74.3}}, "at_295_K": {"mean_free_path_nm": {"along a": 2.96, "along c": 3.13}, "current_weighted_mean_free_path_nm": {"along a": 3.3, "along c": 3.52}}, "on_the_0_K_Fermi_surface": {"electron_phonon_coupling": 0.582, "transport_coupling": {"along a": 0.591, "along c": 0.645}, "log_mean_phonon_meV": 15.1, "squared_plasma_energy_eV2": {"along a": 15.8, "along c": 29.9}}}, "r²SCAN with spin–orbit coupling": {"resistivity_uohm_cm": {"295 K": {"along a": 43.7, "along c": 23.1, "mean": 33.7}, "373 K": {"along a": 56.1, "along c": 29.5, "mean": 43.2}, "673 K": {"along a": 102.0, "along c": 53.1, "mean": 77.9}}, "at_295_K": {"mean_free_path_nm": {"along a": 2.78, "along c": 2.97}, "current_weighted_mean_free_path_nm": {"along a": 3.0, "along c": 3.34}}, "on_the_0_K_Fermi_surface": {"electron_phonon_coupling": 0.632, "transport_coupling": {"along a": 0.643, "along c": 0.708}, "log_mean_phonon_meV": 15.9, "squared_plasma_energy_eV2": {"along a": 15.6, "along c": 32.0}}}}, "mean_resistivity_at_295_K": {"range_across_methods_as_percent_of_their_mean": 10.0, "over_copper's_in_the_same_functional": {"r²SCAN": 18.3, "PBEsol": 19.9, "RPBE": 17.1, "r²SCAN with spin–orbit coupling": 20.3}}, "convergence_in_r²SCAN_at_295_K": {"meshes": {"electrons": [10, 10, 16], "phonons": [2, 2, 4], "scattering": [12, 12, 16]}, "compared_with": "only a scattering mesh of half the divisions", "largest_change_of_the_resistivity_along_an_axis_percent": 0.2}, "notes_on_the_results": {"doubts": ["In r²SCAN, PBEsol, RPBE and r²SCAN with spin–orbit coupling the program warned that its phonons hadn't converged with their meshes.", "By 673 K its mean free path is as short as 1.2 nm, or a few atomic spacings, where the Boltzmann equation is unreliable."]}, "run_times": ["r²SCAN relaxation of the crystal, with a search for lower electronic states, in the DFT code (10 atoms): 148 s on 32 vCPUs (AMD EPYC).", "PBEsol relaxation of the crystal, with a search for lower electronic states, in the DFT code (10 atoms): 94 s on 32 vCPUs (Intel Xeon).", "RPBE relaxation of the crystal, with a search for lower electronic states, in the DFT code (10 atoms): 70 s on 32 vCPUs (Intel Xeon).", "r²SCAN phonons and phonon-limited resistivity, in the DFT code (10 atoms): 109 s on one H100.", "PBEsol phonons and phonon-limited resistivity, in the DFT code, 2 runs (10 atoms): 106 to 110 s each on one H100.", "RPBE phonons and phonon-limited resistivity, in the DFT code (10 atoms): 909 s on 32 vCPUs (Intel Xeon).", "r²SCAN with spin–orbit coupling phonons and phonon-limited resistivity, in the DFT code (10 atoms): 11,239 s on 32 vCPUs (AMD EPYC).", "r²SCAN phonons and phonon-limited resistivity, in the DFT code (10 atoms): 3,541 s on 32 vCPUs (AMD EPYC 9755).", "RPBE phonons and phonon-limited resistivity, in the DFT code (10 atoms): 84 s on one H100.", "r²SCAN with spin–orbit coupling phonons and phonon-limited resistivity, in the DFT code (10 atoms): 424 s on one H100."]}